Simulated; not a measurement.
{"formula": "Dy2O3", "space_group": "Ia-3", "property": "a dopant's or impurity's charge states, levels and formation energy", "of": {"defect": "S on O's site"}, "series": ["Guests on O's site in Dy2O3 (Ia-3)", "S on O's site in different crystals"], "results": {"r²SCAN": {"method": {"name": "r²SCAN supercell at one k-point, searched from several starting structures in PBEsol, corrected for its size, and set against HSE06's band edges, with the energies of the states that are stable or nearly so from a larger supercell of 160 atoms", "program": "VASP 6.6.1 for the supercells and the alignment of the band edges, and our DFT code for the host's permittivities, gap in HSE06 and competing phases, with our own scripts for the search, the relaxations and the size correction", "known_error": "As it's run here, against 16 measured levels of s and p elements on a site (12 in Si or Ge), this method was 0.09 eV off on average, or 7% of the gap (34% at worst), where guessing mid-gap is 31% off. That passed our mark. It gave no value for 2 more. The tests of the method as it's run here weren't blind: the calculation, and our rules for which values count, were refined after results on those cases had been seen, though nothing was fitted to them. Formation energies were checked only for 8 interstitial 3d metals in Si, and were 0.43 eV (16%) from measured ones on average, and mostly too low.", "formation_energies": "They are VASP's, all lowered by 0.34 eV, which is our DFT code's difference from it on single points at a charge of 0, each with its own elements. That is because VASP's PAW files here are lighter. For these runs in our DFT code, VASP's structures were stretched evenly by 0.67% in length, to its own lattice for this crystal. At a charge of +6 the shifted energy still lies about 0.12 eV above our DFT code's. The codes' difference can change with the guest's valence and bonds, so at another charge most of that shift may not apply."}, "values": {"host_band_gap_in_HSE06_eV": 5.45, "stable_charges": [6, 4, 2, 0, -1], "further_charges_may_be_stable": true, "transition_levels": [{"charges": "+6/+4", "above_valence_band_eV": 0.85, "below_conduction_band_eV": 4.6}, {"charges": "+4/+2", "above_valence_band_eV": 0.95, "below_conduction_band_eV": 4.5}, {"charges": "+2/0", "above_valence_band_eV": 1.68, "below_conduction_band_eV": 3.77}, {"charges": "0/-1", "above_valence_band_eV": 5.19, "below_conduction_band_eV": 0.26}], "formation_energy_with_fermi_level_at_valence_band_top_eV": {"+6": -4.87, "+5": -3.24, "+4": -3.17, "+3": -1.57, "+2": -1.27, "0": 2.1, "-1": 7.29}, "formation_energy_with_fermi_level_in_mid_gap_eV": 2.1, "growth_for_these_energies": {"favours_the_defect": "most", "chemical_potentials_from_elements_at_0_K_eV": {"S": -0.59, "O": -2.25}, "in_equilibrium_with": ["solid Dy₂O₂S from the Materials Project"]}, "unpaired_electrons": {"+6": 0, "+4": 0, "+2": 0, "0": 0, "-1": 1}}, "bader_charges": {"method": "Bader's partition of r²SCAN's density in our DFT code, on VASP's structures and spins, in units of e. They are usually much smaller than formal charges. For these runs in our DFT code, VASP's structures were stretched evenly by 0.67% in length, to its own lattice for this crystal.", "by_the_cell's_charge": {"+6": {"guest": 2.5, "atom_that_it_replaces": -1.44, "nearest_neighbours": [{"element": "O", "count": 3, "mean_charge": -1.4, "in_the_perfect_crystal": -1.44}]}, "+4": {"guest": 0.93, "atom_that_it_replaces": -1.44, "nearest_neighbours": [{"element": "O", "count": 2, "mean_charge": -1.29, "in_the_perfect_crystal": -1.44}]}, "+2": {"guest": -0.32, "atom_that_it_replaces": -1.44, "nearest_neighbours": [{"element": "O", "count": 1, "mean_charge": -1.2, "in_the_perfect_crystal": -1.44}]}, "0": {"guest": -1.3, "atom_that_it_replaces": -1.44, "nearest_neighbours": [{"element": "Dy", "count": 4, "mean_charge": 2.11, "in_the_perfect_crystal": 2.16}, {"element": "O", "count": 2, "mean_charge": -1.43, "in_the_perfect_crystal": -1.44}]}, "−1": {"guest": -1.32, "atom_that_it_replaces": -1.44, "nearest_neighbours": [{"element": "Dy", "count": 4, "mean_charge": 2.01, "in_the_perfect_crystal": 2.16}, {"element": "O", "count": 2, "mean_charge": -1.44, "in_the_perfect_crystal": -1.44}]}}}, "second_code": {"method": "Our DFT code repeated the stable states in r²SCAN as single points on VASP's structures and spins, with its own PAW files and its own energies of the elements. It then searched each for a lower electronic state, with the spin free and the atoms held. The structures, the band edges, any change in a larger supercell and any hydrogen-like estimate are taken from the first calculation, so those aren't checked. For these runs in our DFT code, VASP's structures were stretched evenly by 0.67% in length, to its own lattice for this crystal.", "levels_above_valence_band": {"(+6/+4)": {"VASP_eV": 0.85, "dft_eV": 0.93, "difference_as_percent_of_the_gap": 1.4}, "(+4/+2)": {"VASP_eV": 0.95, "dft_eV": 0.97, "difference_as_percent_of_the_gap": 0.3}, "(+2/0)": {"VASP_eV": 1.68, "dft_eV": 1.65, "difference_as_percent_of_the_gap": -0.7}, "(0/−1)": {"VASP_eV": 5.19, "dft_eV": 5.11}}, "formation_energy_from_the_elements_in_mid_gap": {"VASP_eV": 4.09, "dft_eV": 3.76, "difference_as_percent": -8.2}, "search_by_charge": {"+6": "It found no state more than 0.05 eV lower.", "+4": "It found no state more than 0.05 eV lower.", "+2": "It found no state more than 0.05 eV lower.", "0": "It found no state more than 0.05 eV lower.", "−1": "It found no state more than 0.05 eV lower."}}, "g0w0": {"method": "Our DFT code ran G₀W₀ from r²SCAN, without spin–orbit coupling, on the host's own cell, with a k-mesh of 2×2×2, and on the defect's closed shells, with the supercell's 80 sites and one k-point. A closed shell's quasiparticle gives the level with the atoms held, and our own code corrects that for the cell's size, taking its charge as a point. VASP's energy of the relaxation that follows is added where an electron leaves, and subtracted where one arrives. A level that takes several electrons at once is the mean of its steps. These levels weren't converged in the cell's size or checked against measurements, and a d or f level can depend strongly on the functional from which G₀W₀ starts.", "host's_gap_eV": 5.9, "levels": {"(+6/+4)": {"r²SCAN's_level_as_percent_of_HSE06's_gap": 16, "G₀W₀'s_level_above_its_valence_band_eV": 0.78, "as_percent_of_its_gap": 13, "steps": [{"from_charge": 6, "to_charge": 5, "G₀W₀'s_level_with_the_atoms_held_eV": 3.39, "change_in_a_larger_supercell_eV": -0.11}, {"from_charge": 4, "to_charge": 5, "G₀W₀'s_level_with_the_atoms_held_eV": -0.73, "change_in_a_larger_supercell_eV": -0.14}]}, "(+4/+2)": {"r²SCAN's_level_as_percent_of_HSE06's_gap": 17, "no_value_in_G₀W₀": "Some of the charge went to a band."}, "(+2/0)": {"r²SCAN's_level_as_percent_of_HSE06's_gap": 31, "G₀W₀'s_level_above_its_valence_band_eV": 1.77, "as_percent_of_its_gap": 30, "steps": [{"from_charge": 2, "to_charge": 1, "G₀W₀'s_level_with_the_atoms_held_eV": 4.41, "r²SCAN's_relaxation_energy_eV": 2.21, "change_in_a_larger_supercell_eV": -0.05}, {"from_charge": 0, "to_charge": 1, "G₀W₀'s_level_with_the_atoms_held_eV": 0.66, "r²SCAN's_relaxation_energy_eV": 0.76, "change_in_a_larger_supercell_eV": -0.02}]}}}}, "HSE06": {"method": {"name": "HSE06 supercell at one k-point, with the atoms relaxed from where r²SCAN left them after a search in PBEsol, and corrected for its size, with r²SCAN's changes of energy in a larger supercell of 160 atoms", "program": "Our DFT code, after the semilocal runs in VASP 6.6.1, with our own scripts for the search, the relaxations and the size correction", "known_error": "As it's run here, against 18 measured levels of s and p elements on a site (13 in Si or Ge), this method was 0.08 eV off on average, or 9% of the gap (36% at worst), and mostly too high, where guessing mid-gap is 32% off. That passed our mark. The tests of the method as it's run here weren't blind: the calculation, and our rules for which values count, were refined after results on those cases had been seen, though nothing was fitted to them."}, "values": {"host_band_gap_eV": 5.46, "stable_charges": [6, 4, 2, 0, -1], "further_charges_may_be_stable": true, "transition_levels": [{"charges": "+6/+4", "above_valence_band_eV": 0.94, "below_conduction_band_eV": 4.53}, {"charges": "+4/+2", "above_valence_band_eV": 0.98, "below_conduction_band_eV": 4.48}, {"charges": "+2/0", "above_valence_band_eV": 1.7, "below_conduction_band_eV": 3.76}, {"charges": "0/-1", "above_valence_band_eV": 5.18, "below_conduction_band_eV": 0.28}]}}, "DD-RSH-CAM": {"method": {"name": "DD-RSH-CAM supercell at one k-point, with the atoms relaxed from where r²SCAN left them after a search in PBEsol, and corrected for its size, with r²SCAN's changes of energy in a larger supercell of 160 atoms", "program": "Our DFT code, after the semilocal runs in VASP 6.6.1, with our own scripts for the search, the relaxations and the size correction", "known_error": "As it's run here, against 16 measured levels of s and p elements on a site (13 in Si or Ge), this method was 0.10 eV off on average, or 10% of the gap (42% at worst), and mostly too high, where guessing mid-gap is 31% off. That passed our mark. It gave no value for 2 more. The tests of the method as it's run here weren't blind: the calculation, and our rules for which values count, were refined after results on those cases had been seen, though nothing was fitted to them."}, "values": {"host_band_gap_eV": 6.73, "stable_charges": [6, 2, 0, -1, -2], "further_charges_may_be_stable": true, "transition_levels": [{"charges": "+6/+2", "above_valence_band_eV": 1.97, "below_conduction_band_eV": 4.76}, {"charges": "+2/0", "above_valence_band_eV": 2.65, "below_conduction_band_eV": 4.08}, {"charges": "0/-1", "above_valence_band_eV": 6.11, "below_conduction_band_eV": 0.62}, {"charges": "-1/-2", "above_valence_band_eV": 6.68, "below_conduction_band_eV": 0.04}]}}}, "formation_energy_from_the_elements_in_mid_gap": {"about": "The guest comes from its element at 0 K, and any atom that it replaces returns to its own, so no compound limits their chemical potentials. The Fermi level is in the middle of HSE06's gap, and each method has its own lowest charge there. The elements have r²SCAN's structures and magnetic orders in each method, but for weak moments and moves worth under 0.05 eV, and any change that r²SCAN found in a larger supercell is added in each. Unless it's noted otherwise, the r²SCAN and rev-vdW-DF2 values are VASP's, shifted by our DFT code's difference from it on single points in r²SCAN. The HSE06 value comes from the same code and supercells as its levels, with no dispersion forces. The rev-vdW-DF2 value comes from single points in VASP on r²SCAN's structures and spins, at each charge within 0.5 eV of the lowest in r²SCAN. HSE06's and rev-vdW-DF2's formation energies haven't been checked against measurements. The shift of VASP's values is 0.34 eV downwards.", "r²SCAN": {"program": "VASP, shifted towards our DFT code", "charge": 0, "energy_eV": 3.76}, "HSE06": {"no_value": "It isn't settled in this method."}, "rev-vdW-DF2": {"program": "VASP, shifted towards our DFT code", "charge": 0, "energy_eV": 3.79}, "agreement": {"on_the_sign": "they agree", "spread_eV": 0.03, "spread_as_percent_of_the_mean_size": 1}}, "explaining_quantities": {"about": "These are for the first supercell, and the charges that came out stable, except those whose energy is only an estimate. Each functional relaxes from the last one's structure, and stops once it's predicted to gain under 8 meV more (16 in r²SCAN, after its first step), so distances may be a few hundredths of an Å off its own minimum, or still the last one's. One k-point can split bonds that should be equal, by as much as 6% for a soft centre in a narrow gap, and so a splitting of that size doesn't show a real distortion. A guest's move off its site may be false too. Orbitals are Kohn–Sham ones at the supercell's one k-point, which misses the band edges, and count from that functional's own valence-band top with no correction for the cell's charge, so they aren't transition levels. The nearest atoms needn't all be bonded.", "host_band_edges_on_r²SCAN's_structure_with_the_mean_potentials_aligned": {"r²SCAN": {"valence_band_top_eV": 0.0, "conduction_band_bottom_eV": 4.52}, "HSE06": {"valence_band_top_eV": -0.75, "conduction_band_bottom_eV": 4.7}}, "host_static_permittivity_in_r²SCAN_principal_values": [12.7, 12.7, 12.7], "r²SCAN": {"moments_and_shares": "within VASP's atomic spheres", "nearest_atoms_of_the_replaced_atom_Å": {"Dy": [2.25, 2.26, 2.28, 2.34]}, "by_charge": {"+6": {"nearest_atoms_Å": {"O": [1.54, 1.54, 2.67]}, "guest_off_its_site_Å": 2.4, "largest_move_of_a_host_atom_Å": 1.0, "the_cell's_moment_μB": 0, "highest_filled_orbital": {"eV": -0.08, "percent_on_the_guest": 0}, "lowest_empty_orbital": {"eV": 3.37, "percent_on_the_guest": 6}}, "+4": {"nearest_atoms_Å": {"O": [1.64, 2.65, 2.66]}, "guest_off_its_site_Å": 2.2, "largest_move_of_a_host_atom_Å": 0.36, "the_cell's_moment_μB": 0, "highest_filled_orbital": {"eV": 0.26, "percent_on_the_guest": 28}, "lowest_empty_orbital": {"eV": 3.73, "percent_on_the_guest": 6}}, "+2": {"nearest_atoms_Å": {"O": [1.72], "Dy": [2.57, 2.78, 2.81]}, "guest_off_its_site_Å": 1.33, "largest_move_of_a_host_atom_Å": 0.4, "the_cell's_moment_μB": 0, "highest_filled_orbital": {"eV": 0.07, "percent_on_the_guest": 23}, "lowest_empty_orbital": {"eV": 3.13, "percent_on_the_guest": 25}}, "0": {"no_atom_moved_in_this_functional": true, "nearest_atoms_Å": {"Dy": [2.47, 2.53, 2.55, 2.72], "O": [2.88, 2.99]}, "guest_off_its_site_Å": 0.39, "largest_move_of_a_host_atom_Å": 0.33, "the_cell's_moment_μB": 0, "highest_filled_orbital": {"eV": 0.65, "percent_on_the_guest": 34}, "lowest_empty_orbital": {"eV": 4.88, "percent_on_the_guest": 0}}, "-1": {"nearest_atoms_Å": {"Dy": [2.56, 2.6, 2.71], "O": [2.92, 3.0]}, "guest_off_its_site_Å": 0.4, "largest_move_of_a_host_atom_Å": 0.43, "the_cell's_moment_μB": 1, "moment_on_the_guest_μB": 0.01, "highest_filled_orbital": {"eV": 3.53, "percent_on_the_guest": 1}, "lowest_empty_orbital": {"eV": 4.8, "percent_on_the_guest": 0}}}}, "HSE06": {"moments_and_shares": "Hirshfeld's and Voronoi's, in our DFT code", "nearest_atoms_of_the_replaced_atom_Å": {"Dy": [2.25, 2.26, 2.28, 2.34]}, "by_charge": {"+6": {"nearest_atoms_Å": {"O": [2.66]}, "guest_off_its_site_Å": 2.4, "largest_move_of_a_host_atom_Å": 1.0, "the_cell's_moment_μB": 0, "highest_filled_orbital": {"eV": -0.07, "percent_on_the_guest": 0}, "lowest_empty_orbital": {"eV": 4.38, "percent_on_the_guest": 8}}, "+4": {"nearest_atoms_Å": {"O": [2.66, 2.67]}, "guest_off_its_site_Å": 2.2, "largest_move_of_a_host_atom_Å": 0.35, "the_cell's_moment_μB": 0, "highest_filled_orbital": {"eV": 0.38, "percent_on_the_guest": 36}, "lowest_empty_orbital": {"eV": 4.7, "percent_on_the_guest": 6}}, "+2": {"nearest_atoms_Å": {"O": [1.7], "Dy": [2.56, 2.77, 2.8]}, "guest_off_its_site_Å": 1.34, "largest_move_of_a_host_atom_Å": 0.39, "the_cell's_moment_μB": 0, "highest_filled_orbital": {"eV": 0.16, "percent_on_the_guest": 36}, "lowest_empty_orbital": {"eV": 4.33}}, "0": {"nearest_atoms_Å": {"Dy": [2.48, 2.52, 2.55, 2.72], "O": [2.88, 2.99]}, "guest_off_its_site_Å": 0.4, "largest_move_of_a_host_atom_Å": 0.33, "the_cell's_moment_μB": 0, "highest_filled_orbital": {"eV": 0.76, "percent_on_the_guest": 47}, "lowest_empty_orbital": {"eV": 5.85, "percent_on_the_guest": 1}}, "-1": {"nearest_atoms_Å": {"Dy": [2.56, 2.59, 2.72], "O": [2.89, 2.98]}, "guest_off_its_site_Å": 0.41, "largest_move_of_a_host_atom_Å": 0.41, "the_cell's_moment_μB": 1, "moment_on_the_guest_μB": 0.01, "highest_filled_orbital": {"eV": 4.15, "percent_on_the_guest": 2}, "lowest_empty_orbital": {"eV": 5.82, "percent_on_the_guest": 1}}}}, "DD-RSH-CAM": {"moments_and_shares": "Hirshfeld's and Voronoi's, in our DFT code", "nearest_atoms_of_the_replaced_atom_Å": {"Dy": [2.25, 2.26, 2.28, 2.34]}, "by_charge": {"+6": {"nearest_atoms_Å": {"O": [1.51, 1.51, 2.66]}, "guest_off_its_site_Å": 2.39, "largest_move_of_a_host_atom_Å": 1.03, "the_cell's_moment_μB": 0, "highest_filled_orbital": {"eV": -0.07, "percent_on_the_guest": 0}, "lowest_empty_orbital": {"eV": 5.69, "percent_on_the_guest": 7}}, "+2": {"nearest_atoms_Å": {"O": [1.67], "Dy": [2.56, 2.79, 2.82]}, "guest_off_its_site_Å": 1.37, "largest_move_of_a_host_atom_Å": 0.4, "the_cell's_moment_μB": 0, "highest_filled_orbital": {"eV": 0.37, "percent_on_the_guest": 44}, "lowest_empty_orbital": {"eV": 5.89, "percent_on_the_guest": 37}}, "0": {"nearest_atoms_Å": {"Dy": [2.53, 2.57, 2.74], "O": [2.87, 2.99]}, "guest_off_its_site_Å": 0.41, "largest_move_of_a_host_atom_Å": 0.35, "the_cell's_moment_μB": 0, "highest_filled_orbital": {"eV": 1.04, "percent_on_the_guest": 53}, "lowest_empty_orbital": {"eV": 7.15, "percent_on_the_guest": 1}}, "-1": {"nearest_atoms_Å": {"Dy": [2.57, 2.59, 2.73], "O": [2.89, 2.98]}, "guest_off_its_site_Å": 0.42, "largest_move_of_a_host_atom_Å": 0.42, "the_cell's_moment_μB": 1, "moment_on_the_guest_μB": 0.01, "highest_filled_orbital": {"eV": 4.61, "percent_on_the_guest": 2}, "lowest_empty_orbital": {"eV": 7.12, "percent_on_the_guest": 1}}, "-2": {"nearest_atoms_Å": {"Dy": [2.56, 2.62, 2.71], "O": [2.9, 2.99]}, "guest_off_its_site_Å": 0.41, "largest_move_of_a_host_atom_Å": 0.45, "the_cell's_moment_μB": 0, "highest_filled_orbital": {"eV": 5.27, "percent_on_the_guest": 1}, "lowest_empty_orbital": {"eV": 7.2, "percent_on_the_guest": 1}}}}}, "structure": {"host": {"relaxed_in": "r²SCAN", "relaxed_by": "VASP 6.6.1", "cell": {"a": 10.599}, "sites": [["Dy", "8a", 0, 0, 0], ["Dy", "24d", 0.2823, 0, 0.25], ["O", "48e", 0.0986, 0.1412, 0.6295]], "starting_structure": "a calculated one from the Materials Project"}, "defect_in_r²SCAN": {"supercell_vectors_Å": [[0.0, 0.0, -10.599], [0.0, 10.599, 0.0], [10.599, 0.0, 0.0]], "the_16_nearest_atoms_from_the_guest_by_charge_Å": {"+6": [["O", 0.6, -1.02, 0.96], ["O", -0.94, 0.83, 0.89], ["O", -0.94, -0.84, -0.89], ["O", 1.8, 1.37, 1.42], ["O", 1.78, -1.35, -1.48], ["Dy", 2.86, -0.03, 0.01], ["Dy", 0.42, -0.18, -2.93], ["Dy", 0.42, 2.93, 0.41], ["Dy", -2.99, -0.02, 0.01], ["Dy", 0.44, 0.14, 3.0], ["Dy", 0.4, -2.98, -0.38], ["O", -0.58, 3.73, -1.31], ["O", -1.09, 1.27, -3.64], ["O", -1.08, -1.3, 3.71], ["O", -0.62, -3.86, 1.31], ["O", -3.56, 1.35, -1.61]], "+4": [["O", -1.01, 0.78, 1.03], ["O", -1.01, -0.99, -0.84], ["O", 1.76, 1.2, 1.58], ["O", 1.75, -1.47, -1.37], ["Dy", 2.79, -0.34, 0.3], ["Dy", 0.38, -0.32, -2.79], ["Dy", 0.36, 2.76, 0.59], ["O", 1.55, -1.87, 1.61], ["Dy", 0.46, -0.29, 2.94], ["Dy", -2.98, -0.18, 0.19], ["Dy", 0.45, -2.96, -0.04], ["O", -0.63, 3.61, -1.12], ["O", -1.13, 1.12, -3.53], ["O", -3.58, 1.19, -1.44], ["O", -3.47, -1.57, 1.82], ["O", -1.12, 3.7, 1.78]], "+2": [["O", -1.12, 1.18, 0.56], ["Dy", -0.27, 0.28, 2.54], ["Dy", -0.35, -2.57, -0.99], ["Dy", 2.61, 0.05, -1.03], ["O", 1.17, -1.36, -2.22], ["O", 1.38, 1.61, -2.04], ["O", -1.85, -1.13, -2.03], ["Dy", -0.14, 2.95, -0.94], ["Dy", -2.97, 0.5, -0.94], ["Dy", -0.22, 0.22, -3.15], ["O", -1.59, 1.81, -2.28], ["O", -1.63, -1.39, 3.01], ["O", 1.29, -1.05, 3.35], ["O", 1.15, 1.9, 3.02], ["Dy", 2.14, -2.48, 1.85], ["O", 3.55, -1.29, 0.59]], "0": [["Dy", -0.96, 1.0, 2.05], ["Dy", 2.01, 0.61, -1.41], ["Dy", -0.83, -1.96, -1.41], ["Dy", 1.48, -1.78, 1.44], ["O", -1.96, 2.09, 0.27], ["O", 0.58, -0.77, -2.83], ["O", 0.63, -0.38, 3.06], ["O", 3.09, -0.73, 0.22], ["O", 0.68, -3.16, -0.18], ["O", 0.71, 2.17, -2.32], ["O", -2.35, -0.47, -2.31], ["O", -2.26, -0.73, 2.66], ["O", -2.2, -2.84, 0.22], ["O", 3.0, 2.16, -0.2], ["Dy", -0.82, 0.84, -3.52], ["O", 0.53, 2.55, 2.67]], "-1": [["Dy", -1.03, 0.97, 2.05], ["Dy", -0.88, -1.97, -1.39], ["Dy", 2.03, 0.65, -1.5], ["Dy", 1.43, -1.8, 1.44], ["O", -2.03, 2.08, 0.3], ["O", 0.53, -0.8, -2.84], ["O", 0.57, -0.43, 3.07], ["O", 3.05, -0.78, 0.23], ["O", 0.55, 2.13, -2.28], ["O", 0.62, -3.19, -0.17], ["O", -2.4, -0.51, -2.29], ["O", 2.93, 2.1, -0.11], ["O", -2.32, -0.77, 2.68], ["O", -2.25, -2.87, 0.23], ["Dy", -0.89, 0.81, -3.49], ["O", 0.46, 2.51, 2.68]]}}}, "notes": {"on all the methods": ["Charges from +6 to −2 were calculated, in a supercell of 80 atoms whose images lie 10.6 Å apart. There, at one mean-value k-point, away from Γ, VASP relaxed 147 defect structures with PBEsol, and then, with r²SCAN, the best at each charge that the defect held. A relaxation stops, often at its first step in the second functional, once it is predicted to gain under 4 meV more in the first or 8 meV in the second (16 after its first step), and that gain is counted. One that runs out of steps may have up to 50 meV left. The size correction (after Kumagai and Oba) uses a static permittivity of 12.7. Of the structures in PBEsol, 60 began from random distortions, at charges of +6, +4, +2, +1, 0, −1 and −2, and three of these came to no usable end. Where PBEsol left other forms near the best there, the lowest few were relaxed in r²SCAN too. Last, 15 in PBEsol began from the best structure of a nearby charge. That stage found no clearly lower state that is counted. Since the first supercell's size can decide between close structures, one more of them, at a charge of +6, was relaxed in r²SCAN in a larger one too. No clearly lower state came of that.", "No charge more positive than +6 was calculated, though it may reach one, so a level may be missing, and the formation energy too high.", "An electron that might trap itself beside it wasn't sought.", "Only the nearest neighbours are listed, so longer bonds may be left out.", "Every value leaves out spin–orbit coupling, which in r²SCAN narrows the host's gap by 0.02 eV (0%).", "The host was relaxed with its symmetry kept. On a coarser k-mesh that both codes took, VASP's gap with the supercell's PAW files differs from our DFT code's in HSE06 by +0.041 eV (+0.7%), and in DD-RSH-CAM by +0.044 eV (+0.7%). The conduction-band bottom is set by our DFT code's gap, so depths below it from VASP's cells would change by as much against VASP's own.", "DD-RSH-CAM's share of exact exchange comes from the electronic permittivity in r²SCAN, and wasn't made self-consistent. Fitted to the screening in the random-phase approximation on r²SCAN's bands, its inverse range is 1.41 Å⁻¹.", "The search can still miss a lower structure. In 91 settled defects of a random sample, twelve further random starting structures at each charge that they held lowered the least energy at some Fermi level by over 0.1 eV in 11, in r²SCAN's first supercell. The median of those falls was 0.4 eV (17% of the gap), and the largest 1.9 eV. Counting unstable charges too, 27 of 424 states fell by over 0.1 eV. This record's values include no such further random structures.", "Our DFT code ran the hybrids, and any G₀W₀, on VASP's lattice, where its own r²SCAN has this crystal under a pressure of 3.3 GPa. ", "To scale any error here, 0.1 eV is 1.8% of this crystal's gap in HSE06. The tests and other runs of ours that the methods' notes cite mostly used earlier builds of the programs."], "on r²SCAN": ["Aligned by the mean electrostatic potential, HSE06's valence-band top lies 0.75 eV below r²SCAN's, and its conduction-band bottom 0.18 eV above r²SCAN's, whose gap is 4.52 eV with the supercell's settings. The 4f electrons of Dy are held in the core, so any band edge, level or trapping that they would bring is left out. Unless it is said below, a deep level stays put while those edges move, so its depth changes by that edge's shift.", "With r²SCAN, VASP also relaxed the states that are stable or nearly so in a larger supercell, of 160 atoms whose images lie 15.0 Å apart, and corrected them likewise. That changed their energies by +0.42 eV at +6, +0.31 eV at +5, +0.17 eV at +4, +0.14 eV at +3, +0.03 eV at +2, −0.02 eV at +1, −0.03 eV at +1 with the hole trapped, −0.04 eV at 0, 0.00 eV at −1 and +0.07 eV at −2. The results include those changes, while the structures and the relaxation that follows a capture are the first cell's. Any other charge takes the change of the nearest one that was repeated without a trapped carrier. Counting from the valence-band top, the first cell alone gave (+6/+4) at 0.98 eV; (+4/+2) at 1.02 eV; (+2/0) at 1.72 eV; (0/−1) at 5.15 eV. A still larger cell might move (+6/+4) by up to as much again, either way.", "The level (+6/+4) takes more than one electron at once (negative U), and there the charge +5 lies 0.78 eV higher. The level (+4/+2) takes more than one electron at once (negative U), and there the charge +3 lies 0.65 eV higher. The level (+2/0) takes more than one electron at once (negative U), and there the charge +1 lies 0.11 eV higher with its hole self-trapped (and its self-interaction taken out).", "At a charge of 0, it has 4 Dy at 2.47 to 2.72 Å and 2 O at 2.88 to 2.99 Å, where O had 4 Dy at 2.25 to 2.34 Å and 1 O at 2.92 Å, and lies 0.4 Å off the site. At a charge of +2, it has 1 O at 1.72 Å, where O had 4 Dy at 2.25 to 2.34 Å (of which 4 Dy are now 2.57 to 3.76 Å away), and lies 1.3 Å off the site. At a charge of +4, it has 2 O at 1.64 Å, where O had 4 Dy at 2.25 to 2.34 Å (of which 4 Dy are now 2.83 to 4.67 Å away), and lies 2.2 Å off the site. At a charge of +6, it has 3 O at 1.54 Å, where O had 4 Dy at 2.25 to 2.34 Å (of which 4 Dy are now 2.86 to 4.93 Å away), and lies 2.4 Å off the site, and one O atom has moved 1.0 Å off its site.", "The following capture's numbers are only for information, and aren't settled, since one of its two states is never stable. At a charge of +1 the defect can capture an electron from the conduction-band bottom, which frees 3.88 eV. The atoms then move, by 3.3 amu^½ Å in mass-weighted distance, and give 1.25 eV to phonons, so the emission peaks at 2.63 eV. Of that relaxation, 0.31 eV is the correction for the cell's size, mostly for the ions' polarisation beyond it. The motion and its forces are only those within the cell. By the forces that set off that motion, the phonons' mean energy is 49 meV, and so the Huang–Rhys factor is 26. That makes the band 0.58 eV wide at half its height in the cold, and 0.68 eV at 300 K. The two states' parabolas cross 1.4 eV up, which is the classical barrier to capture without light. Any error in HSE06's gap passes into these energies. This capture is at the level (+1/0), 1.57 eV above the valence-band top and 3.88 eV below the conduction-band bottom. That isn't among the levels above, since the state at a charge of +1 misses being stable by 0.11 eV where it comes nearest. In that state the hole traps itself. 35% of its orbital is on one O, with 32% on one S and 7% on one Dy nearby. The O's 4 bonds to Dy, of 2.24 to 2.31 Å, lengthen by between 0.04 and 0.11 Å.", "At a charge of +6 the correction for the cell's size is 5.3 eV. It takes the charge as a point, and hasn't been tested here at so high a charge, so what rests on that state is less sure than usual.", "These numbers aren't settled, and are only for information. With the Fermi level at the valence-band top, the formation energy came out at 13.02 eV at a charge of −2.", "With the Fermi level at the valence-band top, the formation energy is 0.53 eV at a charge of +1. By these runs that charge is never stable.", "O₂ is taken as no richer than at 1000 K and 1 bar, and all else is at 0 K. With the Fermi level less than 0.81 eV above the valence-band top its energy is below zero, so it would form until it had pushed the Fermi level back.", "The size correction reaches 5.3 eV in the first supercell, so the energy at a charge of +6, +5, +4 and +3 is less sure. HSE06 often makes so wide a gap too narrow, by a few tenths of an eV or, in the widest, by over 2 eV, so levels may lie further from one edge or both than is given, and one just inside the true gap may be missed. The edges' error also passes into the formation energies of charged states, and of those with a shallow or localised carrier.", "The chemical potentials rest on energies at 0 K in r²SCAN, by our DFT code, of the elements, the host and any competing phases, each relaxed within its symmetry and searched for lower magnetic states in small cells. Those phases were picked from lists of known and predicted crystals by earlier calculations and learned potentials' estimates, so one may have been missed. Unmeasured cells that seem to be only the host with a little of the guest weren't counted.", "The formation energy depends only on the difference between the two chemical potentials, and other pairs may give the same.", "In our DFT code's runs too the 4f electrons of Dy were held in the core, which can put a potential that is counted from the metal some tenths of an eV off.", "Between the charges 0 and −1 this S's Bader charge changes by only 0.02 e, so the carriers that make that difference probably lie mostly on the host's atoms.", "At a charge of +4 and +6 it has moved so far that it is really an interstitial beside a vacancy."], "on HSE06": ["Our DFT code then relaxed the perfect cell and ten of the defect's structures in HSE06, on the same lattice. The perfect cell's atoms hardly moved. The valence-band top and the gap of 5.46 eV are HSE06's by our DFT code for the crystal's own cell, whose atoms were relaxed likewise, but on a k-mesh and with its symmetry kept. That widened the gap by 0.01 eV. The 4f electrons of Dy are held in the core, so any band edge, level or trapping that they would bring is left out.", "At each structure's end our DFT code searched for a lower electronic state, with the net spin free. The atoms were held in that search, so it can miss a state that is lower only once they have moved. For the states that count it found none more than 0.03 eV lower.", "With r²SCAN, VASP also relaxed the states that are stable or nearly so in a larger supercell, of 160 atoms whose images lie 15.0 Å apart, and corrected them likewise. That changed their energies by +0.42 eV at +6, +0.31 eV at +5, +0.17 eV at +4, +0.14 eV at +3, +0.03 eV at +2, −0.03 eV at +1, −0.04 eV at 0, 0.00 eV at −1 and +0.07 eV at −2. HSE06 wasn't run in that cell, and its energies at those charges are given the same changes. A still larger cell might move a level by up to as much again, either way. Any other charge takes the change of the nearest one that was repeated without a trapped carrier. Where its own hole is spread and not trapped, that state takes the change of the one without it.", "As the Fermi level rises through the gap, the defect's charge goes from +6 to +4, then +2, then 0, then −1. (+6/+4) lies 0.94 eV above the valence-band top and 4.53 eV below the conduction-band bottom. It takes more than one electron at once (negative U), and there the charge +5 lies 1.02 eV higher. (+4/+2) lies 0.98 eV above the valence-band top and 4.48 eV below the conduction-band bottom. It takes more than one electron at once (negative U), and there the charge +3 lies 0.82 eV higher. (+2/0) lies 1.70 eV above the valence-band top and 3.76 eV below the conduction-band bottom. It takes more than one electron at once (negative U), and there the charge +1 lies 0.33 eV higher. (0/−1) lies 5.18 eV above the valence-band top and 0.28 eV below the conduction-band bottom.", "Counting from the valence-band top, the study from r²SCAN's energies, in HSE06's gap of 5.45 eV on r²SCAN's structure, has (+6/+4) at 0.85 eV; (+4/+2) at 0.95 eV; (+2/0) at 1.68 eV; (0/−1) at 5.19 eV.", "At a charge of 0, it has 4 Dy at 2.48 to 2.72 Å and 2 O at 2.88 to 2.99 Å, where O had 4 Dy at 2.25 to 2.34 Å and 1 O at 2.93 Å, and lies 0.4 Å off the site. At a charge of +2, it has 1 O at 1.70 Å, where O had 4 Dy at 2.25 to 2.34 Å (of which 4 Dy are now 2.56 to 3.78 Å away), and lies 1.3 Å off the site.", "The defect's own relaxation in HSE06 gained 0.02 eV at +6, 0.05 eV at +5, 0.03 eV at +4, 0.13 eV at +3, 0.01 eV at +2, 0.02 eV at +1, 0.01 eV at 0, 0.01 eV at −1 and 0.02 eV at −2.", "The following capture's numbers are only for information, and aren't settled, since one of its two states isn't counted as stable. At a charge of +2 the defect can capture an electron from the conduction-band bottom, which frees 3.43 eV. The atoms then move, by 5.3 amu^½ Å in mass-weighted distance, and give 2.15 eV to phonons, so the emission peaks at 1.28 eV. Of that relaxation, 0.33 eV is the correction for the cell's size, mostly for the ions' polarisation beyond it. The motion and its forces are only those within the cell. By the forces that set off that motion, the phonons' mean energy is 55 meV, and so the Huang–Rhys factor is 39. That makes the band 0.81 eV wide at half its height in the cold, and 0.91 eV at 300 K. The two states' parabolas cross 0.19 eV up, which is the classical barrier to capture without light. Any error in HSE06's gap passes into these energies. This capture is at the level (+2/+1), 2.03 eV above the valence-band top and 3.43 eV below the conduction-band bottom. That isn't among the levels above, since the state at a charge of +1 misses being stable by 0.33 eV where it comes nearest. In that state, with one unpaired electron and 79% of the atoms' spin on one S and one O, it has 1 O at 2.39 Å and 3 Dy at 2.50 to 2.64 Å, where O had 4 Dy at 2.25 to 2.34 Å (of which 1 Dy is now 3.08 Å away), and lies 0.7 Å off the site.", "At a charge of +6 the correction for the cell's size is 4.4 eV. It takes the charge as a point, and hasn't been tested here at so high a charge, so what rests on that state is less sure than usual.", "HSE06 often makes so wide a gap too narrow, by a few tenths of an eV or, in the widest, by over 2 eV, so levels may lie further from one edge or both than is given, and one just inside the true gap may be missed.", "At a charge of +4 and +6 it has moved so far that it is really an interstitial beside a vacancy."], "on DD-RSH-CAM": ["Our DFT code then relaxed the perfect cell and ten of the defect's structures in DD-RSH-CAM, on the same lattice. The perfect cell's atoms hardly moved. The valence-band top and the gap of 6.73 eV are DD-RSH-CAM's by our DFT code for the crystal's own cell, whose atoms were relaxed likewise, but on a k-mesh and with its symmetry kept. That narrowed the gap by 0.01 eV. The 4f electrons of Dy are held in the core, so any band edge, level or trapping that they would bring is left out. DD-RSH-CAM's share of exact exchange falls from 100% at short range to 25% at long range, which is the inverse of the crystal's electronic permittivity, and is half way between at 0.3 Å.", "At each structure's end our DFT code searched for a lower electronic state, with the net spin free. The atoms were held in that search, so it can miss a state that is lower only once they have moved. For the states that count it found none more than 0.03 eV lower.", "With r²SCAN, VASP also relaxed the states that are stable or nearly so in a larger supercell, of 160 atoms whose images lie 15.0 Å apart, and corrected them likewise. That changed their energies by +0.42 eV at +6, +0.31 eV at +5, +0.17 eV at +4, +0.14 eV at +3, +0.03 eV at +2, −0.03 eV at +1, −0.04 eV at 0, 0.00 eV at −1 and +0.07 eV at −2. DD-RSH-CAM wasn't run in that cell, and its energies at those charges are given the same changes. A still larger cell might move a level by up to as much again, either way. Any other charge takes the change of the nearest one that was repeated without a trapped carrier. Where its own hole is spread and not trapped, that state takes the change of the one without it.", "As the Fermi level rises through the gap, the defect's charge goes from +6 to +2, then 0, then −1, then −2. (+6/+2) lies 1.97 eV above the valence-band top and 4.76 eV below the conduction-band bottom. It takes more than one electron at once (negative U), and there the charge +5 lies 1.19 eV higher, +4 lies 0.04 eV higher and +3 lies 0.86 eV higher. (+2/0) lies 2.65 eV above the valence-band top and 4.08 eV below the conduction-band bottom. It takes more than one electron at once (negative U), and there the charge +1 lies 0.33 eV higher. (0/−1) lies 6.11 eV above the valence-band top and 0.62 eV below the conduction-band bottom. (−1/−2) lies 6.68 eV above the valence-band top and 0.04 eV below the conduction-band bottom.", "Counting from the valence-band top, the study from r²SCAN's energies, in HSE06's gap of 5.5 eV, has (+6/+4) at 0.85 eV; (+4/+2) at 0.95 eV; (+2/0) at 1.68 eV; (0/−1) at 5.19 eV. That puts (+6/+4) 4.60 eV, (+4/+2) 4.50 eV, (+2/0) 3.77 eV and (0/−1) 0.26 eV below HSE06's conduction-band bottom.", "At a charge of +2, it has 1 O at 1.67 Å, where O had 4 Dy at 2.25 to 2.34 Å (of which 4 Dy are now 2.56 to 3.81 Å away), and lies 1.4 Å off the site. At a charge of +6, it has 3 O at 1.50 Å, where O had 4 Dy at 2.25 to 2.34 Å (of which 4 Dy are now 2.86 to 4.92 Å away), and lies 2.4 Å off the site, and one O atom has moved 1.0 Å off its site.", "At a charge of +4 it can rearrange, but the best such structure that was found misses being stable by 0.04 eV where it comes nearest: it has 2 O at 1.58 Å, where O had 4 Dy at 2.25 to 2.34 Å (of which 4 Dy are now 2.82 to 4.68 Å away), and lies 2.2 Å off the site.", "The defect's own relaxation in DD-RSH-CAM gained 0.08 eV at +6, 0.14 eV at +5, 0.09 eV at +4, 0.32 eV at +3, 0.03 eV at +2, 0.05 eV at +1, 0.01 eV at 0, 0.01 eV at −1 and 0.01 eV at −2.", "The following capture's numbers are only for information, and aren't settled, since one of its two states isn't counted as stable. At a charge of +2 the defect can capture an electron from the conduction-band bottom, which frees 3.75 eV. The atoms then move, by 4.9 amu^½ Å in mass-weighted distance, and give 2.30 eV to phonons, so the emission peaks at 1.45 eV. Of that relaxation, 0.33 eV is the correction for the cell's size, mostly for the ions' polarisation beyond it. The motion and its forces are only those within the cell. By the forces that set off that motion, the phonons' mean energy is 55 meV, and so the Huang–Rhys factor is 42. That makes the band 0.84 eV wide at half its height in the cold, and 0.94 eV at 300 K. The two states' parabolas cross 0.23 eV up, which is the classical barrier to capture without light. Any error in DD-RSH-CAM's gap passes into these energies. This capture is at the level (+2/+1), 2.97 eV above the valence-band top and 3.75 eV below the conduction-band bottom. That isn't among the levels above, since the state at a charge of +1 misses being stable by 0.33 eV where it comes nearest. In that state, with one unpaired electron and 83% of the atoms' spin on one O and one S, it has 1 O at 2.33 Å and 3 Dy at 2.50 to 2.64 Å, where O had 4 Dy at 2.25 to 2.34 Å (of which 1 Dy is now 3.17 Å away), and lies 0.8 Å off the site.", "That near the conduction-band bottom, and at so high a charge, (−1/−2) may not lie in the gap at all, given the error of the correction for the cell's size. At a charge of +6 the correction for the cell's size is 4.5 eV. It takes the charge as a point, and hasn't been tested here at so high a charge, so what rests on that state is less sure than usual.", "In our tests on oxides of Zn, Cd or main-group metals, DD-RSH-CAM's gap was usually wider than the measured one, in nine of them by 0.7 eV on average. So this gap may be too wide, and levels may lie nearer one edge or both than is given.", "At a charge of +6 it has moved so far that it is really an interstitial beside a vacancy."]}, "run_times": ["HSE06 single point, with a search for lower states, in our DFT code, 2 runs (80 atoms): 390 to 442 s each on 8 vCPUs (AMD EPYC).", "HSE06 relaxation, with a search for lower states, in our DFT code, 11 runs (80 atoms): 262 to 4,330 s each on 8 vCPUs (AMD EPYC, Intel Xeon).", "HSE06 band edges of the host in our DFT code (40 atoms): 62 s on 16 vCPUs (AMD EPYC).", "HSE06 relaxation of the host's own cell in our DFT code (40 atoms): 125 s on 8 vCPUs (AMD EPYC).", "HSE06 band edges of the host in our DFT code (40 atoms): 200 s on 8 vCPUs (Intel Xeon).", "DD-RSH-CAM single point, with a search for lower states, in our DFT code, 2 runs (80 atoms): 574 to 1,192 s each on 8 vCPUs (AMD EPYC, Intel Xeon).", "DD-RSH-CAM relaxation, with a search for lower states, in our DFT code, 11 runs (80 atoms): 232 to 6,519 s each on 8 vCPUs (AMD EPYC, Intel Xeon).", "DD-RSH-CAM band edges of the host in our DFT code (40 atoms): 78 s on 16 vCPUs (AMD EPYC).", "DD-RSH-CAM relaxation of the host's own cell in our DFT code (40 atoms): 244 s on 8 vCPUs (AMD EPYC).", "DD-RSH-CAM band edges of the host in our DFT code (40 atoms): 572 s on 8 vCPUs (Intel Xeon).", "HSE06 single point of a reference in our DFT code, 2 runs (2 to 32 atoms): 10 to 114 s each on 8 vCPUs (AMD EPYC).", "r²SCAN single point, with a search for lower states, in our DFT code, 6 runs (80 atoms): 52 to 159 s each on 8 vCPUs (AMD EPYC).", "r²SCAN single point of a reference in our DFT code, 2 runs (2 to 32 atoms): 9 to 12 s each on 8 vCPUs (AMD EPYC).", "G₀W₀ of the host in our DFT code (40 atoms): 27 s on 16 vCPUs (Intel Xeon).", "G₀W₀ of a doped supercell in our DFT code, 4 runs (80 atoms): 96 to 107 s each on 16 vCPUs (AMD EPYC, Intel Xeon)."]}